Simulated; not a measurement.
{"formula": "ZrTaZn6", "space_group": "P4/mmm", "property": "optical response and colour of a metal", "method": {"name": "r²SCAN", "program": "dft", "known_error": "In our tests on 21 metals, its reflectance near 633 nm missed the measured one by 4 percentage points in the median, but by 19 to 28 in copper, TiN and AuAl₂, and in an earlier test by 38 in VN."}, "notes": ["The spectrum is that of independent particles, without local fields or spin–orbit coupling. The free electrons' damping isn't calculated, but taken as 0.1 eV. The transitions between bands are smeared by 0.1 eV, and their lifetimes, which would smooth peaks and dips, are left out.", "A reflectance is a flat surface's at normal incidence, and the colour is that of its mirror reflection in daylight. They and ε are means over polarisations. The film is free-standing and has that mean ε, and the sunlight is AM1.5G. The sphere is far smaller than the wavelength, and a value for a range is a mean over photon energy.", "The lowest plasmon is taken as the first energy at which ε₁ rises through zero with an ε₂ under 2, or under 5 if that zero is sharp. The strongest peak of energy loss can lie far higher. Over 8 eV ε₁ often grazes zero, so the plasmon can be many eV wide, and another zero could have counted. Its energy hasn't been tested against measurement."], "structure": {"cell": {"a": 3.964, "c": 7.898}, "sites": [["Zr", "1a", 0, 0, 0], ["Ta", "1b", 0, 0, 0.5], ["Zn", "1c", 0.5, 0.5, 0], ["Zn", "1d", 0.5, 0.5, 0.5], ["Zn", "4i", 0, 0.5, 0.2585]], "relaxed_in": "r²SCAN", "starting_structure": "a calculated one, made by putting other elements into a structure from the Materials Project or the Crystallography Open Database and relaxing it with the learned potential PET-OMat"}, "values": {"unscreened_plasma_energy_of_free_electrons_eV": 4.41, "least_unscreened_plasma_energy_over_polarisations_eV": 4.22, "polarisation_of_plasmon_and_onset": "none, as they are those of the mean ε", "lowest_plasmon_eV": 15.0, "interband_onset_eV": null, "reflectance_percent": {"450 nm": 42, "550 nm": 39, "633 nm": 45, "650 nm": 46}, "permittivity_at_633_nm": {"ε1": 0.51, "ε2": 12}, "interband_ε2": {"0.5 eV": 35, "0.75 eV": 22, "1 eV": 22, "1.25 eV": 23, "1.5 eV": 19, "2 eV": 11, "3 eV": 12, "5 eV": 13}, "colour_CIELAB": {"L*": 70, "a*": 4, "b*": -2, "C*": 4}, "sunlight_absorbed_by_an_opaque_piece_percent": 48, "daylight_through_a_10_nm_film_percent": 36, "width_of_hyperbolic_range_eV": 0.0, "absorption_of_a_small_sphere_in_water_um2_per_um3": {"400 to 700 nm": 16, "700 to 1350 nm": 7.1}, "mean_interband_ε2_from_800_to_2500_nm": 23}, "ground_state": {"method": "r²SCAN", "program": "dft", "energy_above_hull_meV_per_atom": 49, "magnetic_order": "none"}, "notes_on_the_results": {"notes": ["The free electrons' plasma energy is 4.41 eV (4.5 across c and 4.2 along c). The mean ε₁ first rises through zero at 1.92 eV, but with an ε₂ of 12 that is too damped to count as a plasmon. The lowest zero that is sharp, or has little loss, is the plasmon at 15.00 eV.", "Up to 8 eV, the mean ε₂ of the transitions between bands has a local peak of 14 at 5.5 eV. It is already over 1 at 0.3 eV, the lowest energy that is looked at, so no onset is given. A clear window, in which it stays under 1 just above the plasmon, is looked for only where the plasmon lies under 5 eV.", "At 633 nm, by axis, ε is 0.84 + 12i across c and −0.16 + 12i along c.", "The absorption of a small sphere of it in water has no strong, clear peak between 0.5 and 5 eV, but rises to 33 μm² per μm³ by 5 eV. The sphere's plasmon needs ε₁ near −3.5 and a small ε₂.", "From 1.09 eV to 1.17 eV, ε₁ is negative for one polarisation and positive for another, and that is the widest of several such stretches. But to count as hyperbolic it has to be larger in size than ε₂ in both, and no such range is 0.05 eV wide. Within that stretch it comes nearest at 1.12 eV, where ε is −1.7 + 23i across c and 0.47 + 27i along c."]}, "run_times": {"this_property": ["r²SCAN single point with independent-particle optics (8 atoms, 486 k-points, 99 bands, k·p interpolation between the k-points): 62 s on 4 vCPUs (AMD EPYC)."]}}